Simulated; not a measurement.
{"formula": "CuZn2AlS4", "space_group": "I-42m", "property": "lattice thermal conductivity", "of": {"temperature_K": 600}, "method": {"name": "the phonons' Boltzmann equation with three-phonon, four-phonon and isotope scattering, and wave-like tunnelling between branches, on forces from r²SCAN", "program": "The DFT code, phono3py 4.13 and FourPhonon 1.3, with our own scripts for the force constants", "known_error": "In our test of r²SCAN near 300 K on 7 crystals with such strongly damped phonons, it was typically a factor of 1.4 from the measured value, and mostly too low."}, "notes": ["The crystal is taken as perfectly ordered, and any mixing of its elements on one kind of site, as in a solid solution, would usually lower the conductivity, and greatly if their masses differ widely.", "The conductivity is a mean over directions, for the perfect lattice as it is at 0 K, whether or not that survives to this temperature.", "The force constants were fitted to the forces in 140 randomly displaced supercells, with Born charges found by perturbation theory with r²SCAN.", "The strongest bonds set the cubic forces' share, which says little of a loosely held atom.", "The carriers' medians are weighted by the heat that each mode carries, and that of the free path needn't be the product of the other two. These medians follow whichever modes still carry the heat, so more scattering can raise them.", "Branches are counted from the lowest at each wavevector.", "The phonons' mesh has 1,210 wavevectors, and a listed mode's share of the heat is that of all its equivalent wavevectors together. The modes nearest Γ also stand for the longer waves that the mesh misses, so their shares, and those of the lowest frequencies, depend on the mesh. The four-phonon rates are sampled at random, so the lifetime and share of a mode that is scattered mostly that way can be far off.", "Tunnelling between branches is in the conductivity, and is left out of the shares of the heat and of the medians.", "The grains' walls are taken to scatter every phonon.", "Wavevectors q are in the reciprocal axes of the conventional cell.", "The remaining notes are on the crystal's structure and ground state.", "r²SCAN puts Cu's and Ag's filled d levels too high, so such a compound's gap is typically 0.6 to 1.1 eV too narrow, and can close."], "caution": "Some of these results are doubtful; see the notes after them.", "values": {"conductivity_W_per_m_K": 5.3, "conductivity_by_axis_W_per_m_K": {"a": 5.2, "b": 5.2, "c": 5.3}, "isotopically_pure_conductivity_W_per_m_K": 5.3, "conductivity_in_100_nm_grains_W_per_m_K": 2.5, "frequency_below_which_heat_is_carried_in_100_nm_grains_cm-1": {"50%": 52, "90%": 102}, "percent_of_heat_by_the_lowest_three_branches_in_100_nm_grains": 86, "lattice_thermal_diffusivity_mm2_per_s": 2.5, "isochoric_heat_capacity_MJ_per_m3_K": 2.11, "heat_carriers": {"median_free_path_nm": 120, "median_speed_km_per_s": 3.0, "median_lifetime_ps": 34, "percent_of_heat_capacity_that_carries_half_the_heat": 0.31}, "frequency_below_which_heat_is_carried_cm-1": {"50%": 39, "90%": 70}, "percent_of_heat_by_frequency_cm-1": {"0 to 20": 14, "20 to 30": 15, "30 to 40": 22, "40 to 50": 18, "50 to 60": 13, "60 to 70": 9, "70 to 80": 3, "80 to 90": 1, "90 to 100": 1, "over 100": 5}, "percent_of_heat_by_branch": {"1": 40, "2": 33, "3": 20, "4": 0, "5": 1, "6": 1, "7 to 24": 4}, "modes_that_carry_the_most_heat": [{"branch": 2, "at": "q = (1/11, 0, 0)", "equivalent_wavevectors": 4, "frequency_cm-1": 20, "speed_km_per_s": 3.5, "lifetime_ps": 180, "percent_of_heat": 6.9}, {"branch": 3, "at": "q = (1/11, 0, 0)", "equivalent_wavevectors": 4, "frequency_cm-1": 31, "speed_km_per_s": 5.3, "lifetime_ps": 64, "percent_of_heat": 5.7}, {"branch": 1, "at": "q = (1/11, 0, 0)", "equivalent_wavevectors": 4, "frequency_cm-1": 19, "speed_km_per_s": 3.3, "lifetime_ps": 130, "percent_of_heat": 4.6}, {"branch": 1, "at": "q = (1/11, 0, 1/5)", "equivalent_wavevectors": 8, "frequency_cm-1": 20, "speed_km_per_s": 2.4, "lifetime_ps": 140, "percent_of_heat": 4.4}, {"branch": 3, "at": "q = (1/11, 0, 1/5)", "equivalent_wavevectors": 8, "frequency_cm-1": 50, "speed_km_per_s": 5.5, "lifetime_ps": 23, "percent_of_heat": 4.1}, {"branch": 3, "at": "q = (0, 0, 1/5)", "equivalent_wavevectors": 2, "frequency_cm-1": 35, "speed_km_per_s": 5.4, "lifetime_ps": 62, "percent_of_heat": 3.2}, {"branch": 3, "at": "q = (1/11, 1/11, 0)", "equivalent_wavevectors": 4, "frequency_cm-1": 47, "speed_km_per_s": 5.6, "lifetime_ps": 34, "percent_of_heat": 2.8}, {"branch": 2, "at": "q = (0, 0, 1/5)", "equivalent_wavevectors": 2, "frequency_cm-1": 20, "speed_km_per_s": 3.2, "lifetime_ps": 140, "percent_of_heat": 2.7}], "heat_capacity_weighted_anharmonic_linewidth_percent_of_frequency": 5.3, "cubic_forces_at_classical_thermal_displacements_percent_of_harmonic": 28, "four_phonon_percent_of_heat_carrying_phonons_scattering": 24, "tunnelling_percent_of_conductivity": 4}, "structure": {"cell": {"a": 5.343, "c": 10.63}, "sites": [["Cu", "2a", 0, 0, 0], ["Zn", "4d", 0, 0.5, 0.25], ["Al", "2b", 0, 0, 0.5], ["S", "8i", 0.2463, 0.2463, 0.3786]], "relaxed_in": "r²SCAN", "starting_structure": "a calculated one, made by putting other elements into a structure from the Materials Project or the Crystallography Open Database and relaxing it with the learned potential PET-OMat"}, "ground_state": {"method": "r²SCAN", "program": "dft", "energy_above_hull_meV_per_atom": 1, "magnetic_order": "none"}, "notes_on_the_results": {"notes": ["The conductivity would be 31% higher without four-phonon scattering, and unchanged in the relaxation-time approximation.", "Our own correction for the longest sound waves, which phono3py's mesh samples poorly, gives 18% of the conductivity.", "Tunnelling isn't calculated again for the mean values without four-phonon scattering, with one isotope of each element and in grains, but is held at 0.22 W/(m K).", "By the fitted force constants, the lowest optical mode at Γ is 87 cm⁻¹, moving the atoms mostly perpendicular to c, with 51% of its kinetic energy on Cu, 33% on Zn and 15% on S; and the lowest mode of the waves that double the cell, at q = (1/2, 1/2, 0), is 69 cm⁻¹, with 40% of its kinetic energy on Zn, 36% on Cu and 23% on S.", "At 600 K its phonons are strongly damped. Heat then also shifts their frequencies, which is left out, and can change the value by a third or more.", "A separate calculation of its harmonic spectrum, by frozen waves, found no imaginary mode at its own wavevectors."]}, "run_times": {"this_property": ["Drawing of randomly displaced supercells: 2 s on 4 vCPUs (AMD EPYC).", "r²SCAN single point, 46 runs: from 9 s to 33 s (both of those: 40 atoms, 12 k-points) on 16 vCPUs (AMD EPYC), summing to 9.3 min.", "r²SCAN single point, 98 runs: from 11 s (24 atoms, 12 k-points) to 23 s (32 atoms, 12 k-points) on 4 vCPUs (AMD EPYC), summing to 30 min.", "r²SCAN DFPT permittivity and Born charges with their ground state (8 atoms, 5×5×5 k-mesh, further k-points of its own for the field's response): 48 s on 4 vCPUs (Intel Xeon Platinum 8259CL).", "phono3py and FourPhonon, phonon Boltzmann transport with three-phonon scattering and randomly sampled four-phonon processes, after a fit of force constants to given forces (8 atoms, 1,210 three-phonon q-points): 3.2 min on 16 vCPUs (AMD EPYC).", "Together these used 5.4 vCPU-hours."]}}